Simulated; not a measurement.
{"subject": "A step of wet etching: the Si–O bond of Si(OH)₂F–OSiH₃, attacked in water by water, with 2 further water molecules", "context": "The cluster is a free molecule that stands for one site of SiO₂, with no lattice to hold it. The etchant is met in rinses and every aqueous bath. Clusters and etchants are crossed systematically, so this needn't be a workable etch, and one step's rate isn't a film's etch rate.", "cluster_smiles": "O[Si:1](O)(F)[O:2][SiH3]", "etchant_smiles": "[OH2:3]", "numbered_atoms": "1 is the centre, 2 leaves it, and 3 or an atom like it attacks. Protons on N, O, S and halogens are free to move, so the names are of the starting forms.", "total_charge": 0, "method": {"search": "A learned potential (OrbMol-v2), with a correction for the solvent that we fitted to DFT, searched at random for the complexes, intermediates and saddles, with protons passing directly or by way of the other molecules. It kept only paths on which the named etchant breaks the named bond, though a water may bind the centre too, and which leave the cluster's other bonds whole. So an attack by another of the molecules, on another bond or on a capping group may be faster. Most of that search ran on a quicker network that we taught to copy the potential, which then refined the lowest. All structures are closed shells, so no path by way of radicals, or of the solid's own electrons and holes, was searched.", "structures_and_vibrations": "B3LYP-D4 in PySCF, in a C-PCM continuum of water with SMD's radii (but at least 2 Å for metals), then converged the lowest candidates, followed each saddle downhill to both its ends by relaxations in short steps, and gave the vibrations, by differences of its forces. Its basis is def2-SVP on H to F, and def2-TZVP on heavier atoms without the main groups' f functions, with diffuse functions on N, chalcogens and halogens. Every structure, vibration and energy here is from DFT or beyond. ", "energies": "Final energies are single points by PySCF, in the def2-TZVPD basis with density fitting, in SMD's continuum of water at 25 °C, with SMD18's radii for Br and I and at least 2 Å for each metal. Elements past Kr have def2's scalar-relativistic core potentials, and there is no other relativity, no spin–orbit coupling and no counterpoise correction. The second continuum is C-PCM, with 1.2 times the van der Waals radii (1.32 Å for H, and at least 2.4 Å for metals) and no surface tensions. The values in a vacuum are on the same structures. There most ions with two or more negative charges don't bind their last electrons, which only the basis holds in. CCSD(T) is a composite estimate of its basis limit in a vacuum, with ωB97M-V's solvation energy added: Hartree–Fock in quadruple zeta, MP2's correlation extrapolated from triple and quadruple zeta (both by PySCF), and Psi4's DLPNO-CCSD(T) less its local MP2 in triple zeta, with its normal cut-offs, but for a tight one on pairs and looser ones on triples. The bases are jun-cc-pV(n+d)Z for H, B to F and Al to Cl, cc-pwCVnZ for the d block, and aug-cc-pwCVnZ less its highest diffuse shell for the heavier p block, with core potentials from Cu on. The d block's outer cores and the heavier p block's d shells are correlated, and other cores are frozen. On 14 small reactions of ours, the local approximation was 0.014 eV (0.6% of their mean size) from canonical CCSD(T) on average, and at most 0.04 eV (3%), and bound every complex a little too weakly. ωB97M-V was repeated in def2-QZVPPD, as a check of the basis. Psi4 repeated ωB97M-V as a second code, with PCMSolver's IEF-PCM on the same spheres, in the median of five tilings. It began from PySCF's orbitals in a small basis, and took from PySCF SMD's surface tensions and any core potentials' integrals.", "charges_and_bond_orders": "Charges, Wiberg's bond orders (both in intrinsic atomic orbitals) and frontier levels are ωB97M-V's in SMD. Atoms are numbered by their lines in that point's own structure, and angles are in degrees.", "free_energies": "A free energy adds to each method's energy the zero-point and thermal terms of a rigid rotor and harmonic oscillator, with Grimme's free-rotor entropy for soft modes, at 1 mol/L. Each state is the lowest arrangement that was found for it, with no symmetry number or entropy of conformers, so values are for one bond. Changes of conformer and of hydrogen bonds, the moves of protons away from an intermediate's centre or within the reactants' and products' complexes, and a metal's uptake of water are all taken to be fast.", "barriers_and_rates": "The barrier is the largest rise in free energy along the path, from the separate reactants, their complex, or any intermediate that is reached before that rise's top. B3LYP-D4, with estimated thermal terms, judges which minima off the path are so reached. But where such a minimum seemed deep enough to raise the barrier, and its way in lay within about 30 kJ/mol of that top, ωB97M-V at 25 °C settles it for all methods. Every method's barrier is along the path that is lowest by ωB97M-V, which needn't be its own lowest. Rates are Eyring's, with no tunnelling or recrossing. The continuum is that of pure water at 25 °C at every temperature, which is a rough stand-in for a hot or concentrated bath, and its own entropy is counted in the energy. Bringing molecules together costs a gas's entropy here, so a barrier from the separate reactants probably grows too fast with temperature, by roughly 15 kJ/mol in 100 K, and these rates give no reliable activation energy."}, "known_errors": "These calculations missed their check against measurements, in every method. On 31 measured rates of molecules in water, ωB97M-V's barriers are 13 kJ/mol (17%) off on average, which is over a hundredfold in rate. It orders 49 of 53 clearly different pairs of molecules' rates rightly, but its differences are about as far off as the measured ones are large. Against 19 etch rates of Si, Ge and their compounds, each taken as one site's barrier, it's 27 kJ/mol (30%) off, and orders only 16 of 21 clear pairs rightly, so it doesn't predict selectivities. Its 22 activation energies are 30 kJ/mol (51%) too low on average. No molecule tested an oxidation, fluoride's attack on Si, or any bond of Si or Ge but Si–O, and nothing tested HfO₂, ZrO₂, a low-k film or any III–V compound but AlN. For Si–O bonds, ωB97M-V's barriers are 13 kJ/mol (19%) too high on average for four methylsiloxanes with H₃O⁺ and OH⁻, but 30 (30%) too low against six etch rates of silica. In our own tests, three new searches in place of the one, with an earlier and less thorough way of following them up, moved 102 barriers by 4 kJ/mol (6%) on average, 13 of them by over 10, and by at most 26. Converging and vibrating the structures again in a triple-zeta basis on every atom moved 21 smaller cases' barriers by 1.2 kJ/mol (1.4%) on average, and by at most 4. The forces leave out the grid's response. Adding it, on a finer grid, moved 34 structures' free energies by 0.3 kJ/mol on average (0.4% of a typical barrier), and by at most 3.", "separate_reactants": {"about": "The zero of every level is the cluster alone at 1 mol/L, and the etchant together with its waters at 18.4 mol/L, which is pure water's 55.3 shared among such clusters, each in the continuum.", "cluster": {"centre": "Si2", "centre's_charge": 2.03, "centre's_neighbours": [{"atoms": "Si2–O5", "group": "O(Si), which leaves", "length_ang": 1.601, "bond_order": 0.75, "charge": -1.02, "hydrogen_bonds_accepted": 0}, {"atoms": "Si2–O1", "group": "OH", "length_ang": 1.622, "bond_order": 0.77, "charge": -0.91, "hydrogen_bonds_accepted": 0, "angle_from_the_leaving_atom": 113}, {"atoms": "Si2–O3", "group": "OH", "length_ang": 1.62, "bond_order": 0.77, "charge": -0.91, "hydrogen_bonds_accepted": 0, "angle_from_the_leaving_atom": 109}, {"atoms": "Si2–F4", "group": "F", "length_ang": 1.611, "bond_order": 0.62, "charge": -0.59, "hydrogen_bonds_accepted": 0, "angle_from_the_leaving_atom": 107}], "highest_filled_eV": -11.373, "lowest_empty_eV": 0.613, "imaginary_modes_counted_as_real_per_cm": ["38i"]}, "etchant_with_its_waters": {"molecules": "3 H₂O", "highest_filled_eV": -11.383}}, "mechanism": "associative: the centre takes a new group, and the bond breaks afterwards", "lowest_path_found": [{"point": "the reactants' complex", "molecules": "Si₂H₅O₃F + 3 H₂O", "free_energy_at_25_C_kJ_per_mol": {"ωB97M-V": 10.1, "PBE0-D3(BJ)": 3.1, "r²SCAN-D4": 2.5, "LC-ωPBE-D3(BJ)": 10.7, "CCSD(T)": 12.9, "ωB97M-V in C-PCM": 11.9}, "energy_without_thermal_terms_by_ωB97M-V_kJ_per_mol": -47.5, "centre": "Si2", "centre's_charge": 2.0, "centre's_neighbours": [{"atoms": "Si2–O5", "group": "O(Si), which leaves", "length_ang": 1.619, "bond_order": 0.72, "charge": -1.03, "hydrogen_bonds_accepted": 0}, {"atoms": "Si2–O1", "group": "OH", "length_ang": 1.618, "bond_order": 0.79, "charge": -0.95, "hydrogen_bonds_accepted": 0, "angle_from_the_leaving_atom": 112}, {"atoms": "Si2–O3", "group": "OH", "length_ang": 1.616, "bond_order": 0.79, "charge": -0.94, "hydrogen_bonds_accepted": 0, "angle_from_the_leaving_atom": 111}, {"atoms": "Si2–F4", "group": "F", "length_ang": 1.61, "bond_order": 0.62, "charge": -0.59, "hydrogen_bonds_accepted": 0, "angle_from_the_leaving_atom": 108}]}, {"point": "saddle 1", "what": "Between the two ends of its descents, Si2–O8 forms.", "unstable_mode_per_cm": "162i", "that_mode_mostly_changes": ["Si2–O8"], "free_energy_at_25_C_kJ_per_mol": {"ωB97M-V": 38.9, "PBE0-D3(BJ)": 40.7, "r²SCAN-D4": 34.9, "LC-ωPBE-D3(BJ)": 43.6, "CCSD(T)": 46.6, "ωB97M-V in C-PCM": 38.6}, "energy_without_thermal_terms_by_ωB97M-V_kJ_per_mol": -23.0, "centre": "Si2", "centre's_charge": 1.96, "centre's_neighbours": [{"atoms": "Si2–O5", "group": "O(Si), which leaves", "length_ang": 1.621, "bond_order": 0.72, "charge": -1.02, "hydrogen_bonds_accepted": 0}, {"atoms": "Si2–O1", "group": "OH", "length_ang": 1.636, "bond_order": 0.77, "charge": -0.9, "hydrogen_bonds_accepted": 0, "angle_from_the_leaving_atom": 118}, {"atoms": "Si2–O3", "group": "OH", "length_ang": 1.655, "bond_order": 0.71, "charge": -0.88, "hydrogen_bonds_accepted": 1, "angle_from_the_leaving_atom": 116}, {"atoms": "Si2–F4", "group": "F", "length_ang": 1.648, "bond_order": 0.56, "charge": -0.62, "hydrogen_bonds_accepted": 0, "angle_from_the_leaving_atom": 101}, {"atoms": "Si2–O8", "group": "OH₂", "length_ang": 2.279, "bond_order": 0.21, "charge": -0.75, "hydrogen_bonds_accepted": 0, "angle_from_the_leaving_atom": 81}]}, {"point": "intermediate 1", "what": "an adduct", "molecules": "Si₂H₇O₄F + 2 H₂O", "free_energy_at_25_C_kJ_per_mol": {"ωB97M-V": 35.9, "PBE0-D3(BJ)": 35.8, "r²SCAN-D4": 29.0, "LC-ωPBE-D3(BJ)": 37.7, "CCSD(T)": 44.3, "ωB97M-V in C-PCM": 37.2}, "energy_without_thermal_terms_by_ωB97M-V_kJ_per_mol": -30.8, "centre": "Si2", "centre's_charge": 1.93, "centre's_neighbours": [{"atoms": "Si2–O5", "group": "O(Si), which leaves", "length_ang": 1.648, "bond_order": 0.68, "charge": -1.03, "hydrogen_bonds_accepted": 0}, {"atoms": "Si2–O1", "group": "OH₂", "length_ang": 1.904, "bond_order": 0.38, "charge": -0.7, "hydrogen_bonds_accepted": 0, "angle_from_the_leaving_atom": 86}, {"atoms": "Si2–O3", "group": "OH", "length_ang": 1.673, "bond_order": 0.69, "charge": -0.89, "hydrogen_bonds_accepted": 1, "angle_from_the_leaving_atom": 117}, {"atoms": "Si2–F4", "group": "F", "length_ang": 1.703, "bond_order": 0.51, "charge": -0.63, "hydrogen_bonds_accepted": 0, "angle_from_the_leaving_atom": 94}, {"atoms": "Si2–O7", "group": "OH", "length_ang": 1.658, "bond_order": 0.73, "charge": -0.91, "hydrogen_bonds_accepted": 0, "angle_from_the_leaving_atom": 121}]}, {"point": "saddle 2", "what": "Between the two ends of its descents, H17 moves from O1 to O8.", "unstable_mode_per_cm": "422i", "that_mode_mostly_changes": ["O8–H17", "O1–H17"], "free_energy_at_25_C_kJ_per_mol": {"ωB97M-V": 57.7, "PBE0-D3(BJ)": 54.3, "r²SCAN-D4": 44.1, "LC-ωPBE-D3(BJ)": 56.5, "CCSD(T)": 69.4, "ωB97M-V in C-PCM": 63.2}, "energy_without_thermal_terms_by_ωB97M-V_kJ_per_mol": -5.5, "note": "By ωB97M-V, with the thermal terms, it lies under a neighbouring minimum, and so is no barrier from that side.", "centre": "Si2", "centre's_charge": 1.92, "centre's_neighbours": [{"atoms": "Si2–O5", "group": "O(Si), which leaves", "length_ang": 1.727, "bond_order": 0.55, "charge": -1.03, "hydrogen_bonds_accepted": 1}, {"atoms": "Si2–O1", "group": "OH₂", "length_ang": 1.749, "bond_order": 0.54, "charge": -0.75, "hydrogen_bonds_accepted": 0, "angle_from_the_leaving_atom": 89}, {"atoms": "Si2–O3", "group": "OH", "length_ang": 1.668, "bond_order": 0.72, "charge": -0.92, "hydrogen_bonds_accepted": 0, "angle_from_the_leaving_atom": 91}, {"atoms": "Si2–F4", "group": "F", "length_ang": 1.732, "bond_order": 0.49, "charge": -0.66, "hydrogen_bonds_accepted": 0, "angle_from_the_leaving_atom": 175}, {"atoms": "Si2–O7", "group": "OH", "length_ang": 1.67, "bond_order": 0.71, "charge": -0.91, "hydrogen_bonds_accepted": 0, "angle_from_the_leaving_atom": 92}], "other_changing_bonds": [{"atoms": "O1–H17", "length_ang": 1.173, "bond_order": 0.44}, {"atoms": "O8–H17", "length_ang": 1.243, "bond_order": 0.38}]}, {"point": "intermediate 2", "what": "an adduct", "molecules": "Si₂H₆O₄F⁻ + H₃O⁺ + H₂O", "free_energy_at_25_C_kJ_per_mol": {"ωB97M-V": 62.2, "PBE0-D3(BJ)": 58.3, "r²SCAN-D4": 49.0, "LC-ωPBE-D3(BJ)": 61.3, "CCSD(T)": 74.6, "ωB97M-V in C-PCM": 70.0}, "energy_without_thermal_terms_by_ωB97M-V_kJ_per_mol": -7.0, "centre": "Si2", "centre's_charge": 1.91, "centre's_neighbours": [{"atoms": "Si2–O5", "group": "O(Si), which leaves", "length_ang": 1.786, "bond_order": 0.48, "charge": -0.97, "hydrogen_bonds_accepted": 1}, {"atoms": "Si2–O1", "group": "OH", "length_ang": 1.674, "bond_order": 0.69, "charge": -0.91, "hydrogen_bonds_accepted": 0, "angle_from_the_leaving_atom": 89}, {"atoms": "Si2–O3", "group": "OH", "length_ang": 1.674, "bond_order": 0.7, "charge": -0.92, "hydrogen_bonds_accepted": 0, "angle_from_the_leaving_atom": 89}, {"atoms": "Si2–F4", "group": "F", "length_ang": 1.739, "bond_order": 0.49, "charge": -0.66, "hydrogen_bonds_accepted": 0, "angle_from_the_leaving_atom": 180}, {"atoms": "Si2–O9", "group": "OH", "length_ang": 1.692, "bond_order": 0.66, "charge": -0.88, "hydrogen_bonds_accepted": 1, "angle_from_the_leaving_atom": 90}]}, {"point": "saddle 3", "what": "Between the two ends of its descents, H17 moves from O8 to O5.", "unstable_mode_per_cm": "422i", "that_mode_mostly_changes": ["O5–H17", "O8–H17"], "free_energy_at_25_C_kJ_per_mol": {"ωB97M-V": 56.5, "PBE0-D3(BJ)": 52.3, "r²SCAN-D4": 43.2, "LC-ωPBE-D3(BJ)": 55.2, "CCSD(T)": 68.8, "ωB97M-V in C-PCM": 61.1}, "energy_without_thermal_terms_by_ωB97M-V_kJ_per_mol": -7.4, "note": "By ωB97M-V, with the thermal terms, it lies under a neighbouring minimum, and so is no barrier from that side.", "centre": "Si2", "centre's_charge": 1.91, "centre's_neighbours": [{"atoms": "Si2–O5", "group": "O(Si), which leaves", "length_ang": 1.816, "bond_order": 0.45, "charge": -0.93, "hydrogen_bonds_accepted": 1}, {"atoms": "Si2–O1", "group": "OH", "length_ang": 1.67, "bond_order": 0.7, "charge": -0.91, "hydrogen_bonds_accepted": 0, "angle_from_the_leaving_atom": 87}, {"atoms": "Si2–O3", "group": "OH", "length_ang": 1.67, "bond_order": 0.71, "charge": -0.92, "hydrogen_bonds_accepted": 0, "angle_from_the_leaving_atom": 88}, {"atoms": "Si2–F4", "group": "F", "length_ang": 1.726, "bond_order": 0.5, "charge": -0.65, "hydrogen_bonds_accepted": 0, "angle_from_the_leaving_atom": 179}, {"atoms": "Si2–O9", "group": "OH", "length_ang": 1.686, "bond_order": 0.67, "charge": -0.88, "hydrogen_bonds_accepted": 1, "angle_from_the_leaving_atom": 89}], "other_changing_bonds": [{"atoms": "O5–H17", "length_ang": 1.254, "bond_order": 0.37}, {"atoms": "O8–H17", "length_ang": 1.165, "bond_order": 0.46}]}, {"point": "intermediate 3", "what": "an adduct", "molecules": "Si₂H₇O₄F + 2 H₂O", "free_energy_at_25_C_kJ_per_mol": {"ωB97M-V": 49.9, "PBE0-D3(BJ)": 49.7, "r²SCAN-D4": 43.2, "LC-ωPBE-D3(BJ)": 51.1, "CCSD(T)": 59.3, "ωB97M-V in C-PCM": 49.9}, "energy_without_thermal_terms_by_ωB97M-V_kJ_per_mol": -15.2, "centre": "Si2", "centre's_charge": 1.93, "centre's_neighbours": [{"atoms": "Si2–O5", "group": "OH(Si), which leaves", "length_ang": 1.887, "bond_order": 0.38, "charge": -0.85, "hydrogen_bonds_accepted": 0}, {"atoms": "Si2–O1", "group": "OH", "length_ang": 1.662, "bond_order": 0.7, "charge": -0.9, "hydrogen_bonds_accepted": 0, "angle_from_the_leaving_atom": 84}, {"atoms": "Si2–O3", "group": "OH", "length_ang": 1.661, "bond_order": 0.72, "charge": -0.92, "hydrogen_bonds_accepted": 0, "angle_from_the_leaving_atom": 87}, {"atoms": "Si2–F4", "group": "F", "length_ang": 1.701, "bond_order": 0.52, "charge": -0.64, "hydrogen_bonds_accepted": 0, "angle_from_the_leaving_atom": 178}, {"atoms": "Si2–O9", "group": "OH", "length_ang": 1.675, "bond_order": 0.68, "charge": -0.89, "hydrogen_bonds_accepted": 1, "angle_from_the_leaving_atom": 88}]}, {"point": "saddle 4", "what": "Between the two ends of its descents, Si2–O5 breaks.", "unstable_mode_per_cm": "112i", "that_mode_mostly_changes": ["Si2–O5"], "free_energy_at_25_C_kJ_per_mol": {"ωB97M-V": 51.1, "PBE0-D3(BJ)": 52.1, "r²SCAN-D4": 46.0, "LC-ωPBE-D3(BJ)": 54.5, "CCSD(T)": 60.2, "ωB97M-V in C-PCM": 52.4}, "energy_without_thermal_terms_by_ωB97M-V_kJ_per_mol": -11.7, "centre": "Si2", "centre's_charge": 1.95, "centre's_neighbours": [{"atoms": "Si2–O5", "group": "OH(Si), which leaves", "length_ang": 2.182, "bond_order": 0.24, "charge": -0.87, "hydrogen_bonds_accepted": 0}, {"atoms": "Si2–O1", "group": "OH", "length_ang": 1.644, "bond_order": 0.75, "charge": -0.91, "hydrogen_bonds_accepted": 0, "angle_from_the_leaving_atom": 85}, {"atoms": "Si2–O3", "group": "OH", "length_ang": 1.646, "bond_order": 0.73, "charge": -0.9, "hydrogen_bonds_accepted": 0, "angle_from_the_leaving_atom": 80}, {"atoms": "Si2–F4", "group": "F", "length_ang": 1.648, "bond_order": 0.56, "charge": -0.62, "hydrogen_bonds_accepted": 0, "angle_from_the_leaving_atom": 180}, {"atoms": "Si2–O9", "group": "OH", "length_ang": 1.654, "bond_order": 0.71, "charge": -0.89, "hydrogen_bonds_accepted": 1, "angle_from_the_leaving_atom": 84}]}, {"point": "the products' complex", "molecules": "SiH₃O₃F + SiH₄O + 2 H₂O", "free_energy_at_25_C_kJ_per_mol": {"ωB97M-V": 24.1, "PBE0-D3(BJ)": 18.5, "r²SCAN-D4": 16.1, "LC-ωPBE-D3(BJ)": 27.8, "CCSD(T)": 27.7, "ωB97M-V in C-PCM": 26.6}, "energy_without_thermal_terms_by_ωB97M-V_kJ_per_mol": -35.4, "centre": "Si2", "centre's_charge": 2.0, "centre's_neighbours": [{"atoms": "Si2–O5", "group": "OH(Si), which leaves", "length_ang": 3.507, "bond_order": 0, "charge": -0.9, "hydrogen_bonds_accepted": 1}, {"atoms": "Si2–O1", "group": "OH", "length_ang": 1.627, "bond_order": 0.76, "charge": -0.94, "hydrogen_bonds_accepted": 0}, {"atoms": "Si2–O3", "group": "OH", "length_ang": 1.623, "bond_order": 0.78, "charge": -0.94, "hydrogen_bonds_accepted": 0}, {"atoms": "Si2–F4", "group": "F", "length_ang": 1.605, "bond_order": 0.62, "charge": -0.59, "hydrogen_bonds_accepted": 0}, {"atoms": "Si2–O7", "group": "OH", "length_ang": 1.628, "bond_order": 0.77, "charge": -0.94, "hydrogen_bonds_accepted": 0}]}], "barrier": {"at_25_C_kJ_per_mol": {"ωB97M-V": 62.2, "PBE0-D3(BJ)": 58.3, "r²SCAN-D4": 49.0, "LC-ωPBE-D3(BJ)": 61.3, "CCSD(T)": 74.6, "ωB97M-V in C-PCM": 70.0}, "range_over_the_methods_kJ_per_mol": 25.6, "that_range_as_percent_of_ωB97M-V's_barrier": 41, "by_ωB97M-V_it_runs": "from the separate reactants to intermediate 2", "its_parts_by_ωB97M-V_kJ_per_mol": {"energy_in_a_vacuum": -15.4, "the_continuum": 8.4, "zero_point_energy": 16.2, "thermal_enthalpy": -8.7, "minus_T_times_entropy": 61.7}, "the_same_rise_by_the_structures'_B3LYP-D4_kJ_per_mol": 65.5, "the_same_rise_in_repeats_kJ_per_mol": {"ωB97M-V/def2-QZVPPD": 67.8, "ωB97M-V by Psi4": 62.2}}, "rates": [{"celsius": 25, "barrier_by_ωB97M-V_kJ_per_mol": 62.2, "log10_of_the_rate_per_second_in_pure_water": {"ωB97M-V": 1.9, "PBE0-D3(BJ)": 2.6, "r²SCAN-D4": 4.2, "LC-ωPBE-D3(BJ)": 2.1, "CCSD(T)": -0.3, "ωB97M-V in C-PCM": 0.5}}, {"celsius": 80, "barrier_by_ωB97M-V_kJ_per_mol": 73.1, "log10_of_the_rate_per_second_in_pure_water": {"ωB97M-V": 2.0, "PBE0-D3(BJ)": 2.6, "r²SCAN-D4": 4.0, "LC-ωPBE-D3(BJ)": 2.2, "CCSD(T)": 0.2, "ωB97M-V in C-PCM": 0.9}}, {"celsius": 160, "barrier_by_ωB97M-V_kJ_per_mol": 89.0, "log10_of_the_rate_per_second_in_pure_water": {"ωB97M-V": 2.2, "PBE0-D3(BJ)": 2.7, "r²SCAN-D4": 3.8, "LC-ωPBE-D3(BJ)": 2.3, "CCSD(T)": 0.7, "ωB97M-V in C-PCM": 1.3}}], "net_reaction": {"about": "That bond's reaction with the neutral reagent, between separate molecules in the continuum with no explicit water, each at 1 mol/L but for water, which is pure. Against eight measured equilibria, ωB97M-V's net reactions are 28 kJ/mol (109%) too favourable for the four in which HF replaces a borate's OH, and 6 (47%) off on average for the rest.", "smiles": "O + O[Si](O)(F)O[SiH3] >> O[SiH3] + O[Si](O)(O)F", "free_energy_at_25_C_kJ_per_mol": {"ωB97M-V": 3.5, "PBE0-D3(BJ)": 3.8, "r²SCAN-D4": 2.5, "LC-ωPBE-D3(BJ)": 5.3, "CCSD(T)": 6.0, "ωB97M-V in C-PCM": 4.3}, "energy_without_thermal_terms_by_ωB97M-V_kJ_per_mol": 18.3}, "other_saddles_or_held_points": {"about": "These are the structures' own B3LYP-D4 energies, with no thermal terms, above the reactants' complex. None is on the paths above.", "list": [{"between": ["the products' complex", "intermediate 2"], "is_a_saddle": true, "energy_kJ_per_mol": 68.9, "changing_bonds_ang": ["Si–O 1.89", "O–H 1.24", "O–H 1.18"]}, {"between": ["intermediate 3", "intermediate 1"], "is_a_saddle": true, "energy_kJ_per_mol": 77.6, "changing_bonds_ang": ["O–H 1.39", "O–H 1.09", "O–H 1.03", "O–H 1.55"]}, {"between": ["the products' complex", "intermediate 1"], "is_a_saddle": true, "energy_kJ_per_mol": 78.6, "changing_bonds_ang": ["Si–O 1.83", "O–H 1.40", "O–H 1.08", "O–H 1.03", "O–H 1.54"]}]}, "starts_in_the_search": 11814, "series": ["Si–OSiH₃, with OH or F on the centre, in which what changes is the number of F groups on the centre", "Si(OH)₂F–OSiH₃ with each etchant"], "structures_ang": {"the separate cluster": ["O -0.941 -0.602 2.108", "Si -0.196 0.343 1.020", "O 1.367 0.497 1.417", "F -0.907 1.789 1.046", "O -0.298 -0.211 -0.478", "Si 0.208 -0.415 -2.037", "H -1.900 -0.738 2.070", "H 1.624 0.772 2.311", "H -0.472 0.583 -2.893", "H -0.159 -1.785 -2.459", "H 1.676 -0.231 -2.105"], "the reactants' complex": ["O 1.234 1.894 0.053", "Si 0.574 1.430 -1.349", "O -0.962 1.879 -1.574", "F 1.386 2.217 -2.495", "O 0.762 -0.158 -1.602", "Si 1.553 -1.572 -1.300", "O 1.011 0.209 2.080", "O -2.751 0.856 0.094", "O -1.327 -1.113 1.433", "H 1.182 1.272 0.837", "H -1.657 1.519 -0.949", "H 2.745 -1.319 -0.458", "H 0.627 -2.491 -0.596", "H 1.963 -2.165 -2.593", "H 1.739 -0.431 2.116", "H 0.203 -0.326 1.889", "H -3.030 1.503 0.760", "H -2.285 0.150 0.602", "H -1.798 -1.480 2.199", "H -1.168 -1.875 0.850"], "saddle 1": ["O -0.985 -2.298 1.764", "Si -0.394 -0.820 1.383", "O 1.241 -0.569 1.341", "F -0.707 -0.121 2.842", "O -1.275 0.119 0.399", "Si -1.830 1.631 0.067", "O 0.421 0.074 -2.426", "O 0.063 -1.863 -0.591", "O 2.123 1.237 -0.630", "H -0.995 -2.950 1.048", "H 1.622 -0.246 2.174", "H -2.535 1.581 -1.234", "H -2.769 2.070 1.127", "H -0.696 2.583 -0.009", "H 1.071 0.585 -1.882", "H 0.904 -0.190 -3.223", "H 0.888 -2.373 -0.577", "H 0.181 -1.194 -1.322", "H 1.863 0.633 0.100", "H 1.809 2.111 -0.351"], "intermediate 1": ["O -0.118 1.801 0.106", "Si -0.883 0.289 0.975", "O -1.681 -0.045 -0.456", "F -1.569 -1.044 1.783", "O 0.666 -0.257 1.121", "Si 1.402 -1.656 1.582", "O -1.511 1.398 2.035", "O 1.534 1.298 -1.804", "O -0.167 -0.592 -2.724", "H -0.740 2.470 -0.224", "H -2.298 -0.790 -0.387", "H 2.849 -1.500 1.303", "H 0.875 -2.808 0.810", "H 1.209 -1.906 3.031", "H 2.353 0.888 -1.485", "H -2.076 1.011 2.720", "H 1.027 0.571 -2.253", "H 0.564 1.618 -0.636", "H -0.653 -0.331 -3.521", "H -0.783 -0.413 -1.975"], "saddle 2": ["O 0.923 -0.236 -1.276", "Si -0.634 -0.922 -0.871", "O -1.991 0.020 -1.107", "F -0.680 -1.473 -2.513", "O -0.443 -0.302 0.729", "Si 0.032 -0.996 2.139", "O -0.689 -2.495 -0.312", "O 1.913 1.657 -0.146", "O -0.364 2.422 0.910", "H 1.196 -0.303 -2.205", "H -2.360 -0.048 -2.000", "H 0.268 0.104 3.108", "H -1.010 -1.894 2.696", "H 1.293 -1.765 1.982", "H -0.748 -3.168 -1.005", "H -0.964 2.867 0.293", "H 1.427 0.678 -0.739", "H 2.314 2.265 -0.789", "H -0.599 1.462 0.858", "H 1.114 2.127 0.249"], "intermediate 2": ["O 1.757 0.045 1.852", "Si 0.170 0.243 1.357", "O -1.011 -0.899 1.682", "F -0.209 1.105 2.819", "O 0.566 -0.640 -0.144", "Si 2.048 -1.089 -0.730", "O -1.906 1.405 -1.688", "O -1.374 -1.046 -1.630", "O -0.257 1.598 0.439", "H 1.967 0.458 2.702", "H -1.514 -0.705 2.486", "H 1.791 -1.650 -2.081", "H 2.966 0.066 -0.862", "H 2.682 -2.140 0.101", "H -1.536 1.854 -2.465", "H -1.279 1.594 -0.938", "H -0.542 -0.942 -0.963", "H -2.076 -1.542 -1.171", "H -0.541 2.344 0.989", "H -1.700 -0.059 -1.755"], "saddle 3": ["O 1.735 -0.001 1.833", "Si 0.151 0.252 1.368", "O -1.048 -0.872 1.665", "F -0.200 1.107 2.825", "O 0.541 -0.651 -0.159", "Si 2.045 -1.083 -0.738", "O -1.928 1.429 -1.692", "O -1.347 -1.074 -1.607", "O -0.235 1.604 0.437", "H 1.983 0.406 2.676", "H -1.561 -0.683 2.463", "H 1.790 -1.625 -2.095", "H 2.940 0.090 -0.844", "H 2.669 -2.138 0.090", "H -1.561 1.882 -2.468", "H -1.290 1.606 -0.953", "H -0.443 -0.919 -0.888", "H -2.042 -1.571 -1.141", "H -0.504 2.365 0.974", "H -1.694 -0.124 -1.748"], "intermediate 3": ["O 1.723 -0.023 1.813", "Si 0.137 0.286 1.423", "O -1.055 -0.840 1.686", "F -0.175 1.138 2.862", "O 0.535 -0.669 -0.154", "Si 2.068 -1.094 -0.734", "O -1.963 1.483 -1.688", "O -1.397 -1.138 -1.693", "O -0.220 1.602 0.449", "H 2.041 0.378 2.635", "H -1.588 -0.668 2.477", "H 1.799 -1.629 -2.088", "H 2.925 0.103 -0.821", "H 2.671 -2.143 0.110", "H -1.593 1.960 -2.447", "H -1.309 1.607 -0.959", "H -0.282 -0.901 -0.767", "H -2.107 -1.634 -1.256", "H -0.473 2.391 0.952", "H -1.739 -0.209 -1.801"], "saddle 4": ["O 0.234 1.720 0.992", "Si 1.277 0.461 0.820", "O 2.455 0.537 -0.326", "F 2.171 0.822 2.157", "O 0.103 -0.019 -0.955", "Si 0.636 -0.063 -2.541", "O -2.363 -0.471 -0.323", "O -1.892 -0.975 2.328", "O 0.791 -1.031 1.343", "H -0.422 1.839 0.290", "H 3.346 0.750 -0.010", "H 1.175 1.255 -2.937", "H 1.662 -1.115 -2.707", "H -0.549 -0.387 -3.371", "H -2.913 0.319 -0.438", "H -0.882 -0.194 -0.762", "H -2.065 -0.226 2.919", "H -2.307 -0.614 0.657", "H -0.920 -0.983 2.209", "H 0.462 -1.627 0.654"], "the products' complex": ["O -2.010 0.231 1.532", "Si -1.267 1.623 1.136", "O 0.316 1.618 1.493", "F -1.948 2.724 2.084", "O -0.845 -1.642 -0.071", "Si 0.371 -2.639 0.468", "O -1.567 2.104 -0.390", "O 2.008 0.917 -0.525", "O -0.256 0.240 -1.908", "H -1.690 -0.560 1.031", "H 0.972 1.403 0.784", "H 1.628 -1.875 0.667", "H 0.623 -3.736 -0.498", "H -0.099 -3.195 1.757", "H -1.195 1.527 -1.101", "H -0.656 -1.057 -0.852", "H 2.551 0.150 -0.278", "H 2.637 1.591 -0.828", "H -0.237 0.106 -2.868", "H 0.663 0.470 -1.632"]}, "run_times": ["search by a learned potential (OrbMol-v2) plus a model of solvation, 3 runs (9 to 20 atoms): 97 to 1,204 s each on 16 vCPUs (AMD EPYC).", "convergence of saddles, with the descents to their ends, by B3LYP-D4 in C-PCM water, in PySCF, 7 runs (20 atoms): 287 to 424 s each on 8 vCPUs (AMD EPYC).", "relaxation of the lowest candidates by B3LYP-D4 in C-PCM water, in PySCF, 5 runs (20 atoms): 284 to 396 s each on 8 vCPUs (AMD EPYC).", "vibrations by B3LYP-D4 in C-PCM water, in PySCF, 9 runs (20 atoms): 266 to 386 s each on 16 vCPUs (AMD EPYC, Intel Xeon).", "def2-TZVPD single points in PySCF, in four functionals in SMD water, and in ωB97M-V also in C-PCM and a vacuum, 16 runs (3 to 20 atoms): 18 to 487 s each on 4 vCPUs (AMD EPYC, Intel Xeon).", "relaxation of the lowest candidates by B3LYP-D4 in C-PCM water, in PySCF, 5 runs (3 to 11 atoms): 17 to 236 s each on 4 vCPUs (AMD EPYC).", "vibrations by B3LYP-D4 in C-PCM water, in PySCF, 5 runs (3 to 11 atoms): 7 to 245 s each on 4 vCPUs (AMD EPYC, Intel Xeon).", "search by a learned potential (OrbMol-v2) plus a model of solvation, 3 runs (3 to 8 atoms): 10 to 142 s each on 4 vCPUs (AMD EPYC).", "ωB97M-V/def2-QZVPPD single point in SMD water, in PySCF, 9 runs (20 atoms): 166 to 326 s each on 8 vCPUs (AMD EPYC, Intel Xeon).", "ωB97M-V/def2-QZVPPD single point in SMD water, in PySCF, 2 runs (9 to 11 atoms): 47 to 72 s each on 4 vCPUs (AMD EPYC, Intel Xeon)."]}